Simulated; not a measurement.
{"formula": "Sr2Zn5Sn3", "space_group": "P4mm", "property": "orbital make-up of the electronic states", "method": {"name": "r²SCAN, with Löwdin's projections of the states", "program": "our DFT code", "known_error": "In our tests on 61 crystals, our DFT code and VASP agreed within 0.05 eV on a centre and 1 point on a share nine times in ten, but another choice of orbitals often changes a share by 10 to 60% of itself, and typically moves a centre by 0.1 eV, or by 0.3 for an early metal's d and 0.7 for a metal's p."}, "notes": ["Our DFT code projects the states on free atoms' orbitals, made orthogonal by Löwdin's method, and our own script averages over energy, so counts and shares are approximate.", "A shell's centre is the mean energy of the middle 80% of its filled states, over all its element's atoms, and its marks are the means around their 10% and 90% points. Its count includes its share of the bonds, so a formally empty shell has one too.", "In our tests against measurement (in arXiv:1505.05245 and arXiv:2007.11150), r²SCAN put the d states of Zn and Cd 1.6 to 3.2 eV too high.", "Energies are from the Fermi level, and states are counted down to −17 eV. A shell may have gaps between its marks, so its centre is a mean and needn't be a level. Weight in a distant band can pull a mark far out, and the centre too.", "Densities of states are of both spins, and are converged to about 5%, except beside narrow peaks and in dips. Those at the Fermi level are averaged over about 0.1 eV, so beside a steep edge they take in its tail.", "The rest of the states lies in shells that aren't named, such as most elements' outer s, or in no orbital, as between the atoms. Most metals' empty p shells aren't projected on, so their neighbours' counts and shares take in part of that weight.", "The empty d shell of Sr is projected on for the shares, and not for the counts.", "The d shell of Sr is wide enough to take in part of the neighbours' states, so its weight at the Fermi level can be too high.", "These states are calculated without spin–orbit coupling, which would split Sn 5p."], "values": {"filled_shells": {"Zn 3d": {"electrons_per_atom": 10.0, "centre_eV": -7.59, "lower_mark_eV": -7.9, "upper_mark_eV": -7.1}, "Sn 5s": {"electrons_per_atom": 1.7, "centre_eV": -7.67, "lower_mark_eV": -9.6, "upper_mark_eV": -3.1}, "Sn 5p": {"electrons_per_atom": 3.9, "centre_eV": -2.65, "lower_mark_eV": -6.0, "upper_mark_eV": -0.7}}, "states_at_the_fermi_level_per_eV_per_atom": 0.25, "mean_states_per_eV_per_atom_in_ranges_from_the_fermi_level": {"−1.5 to 0 eV": 0.39, "−0.3 to 0 eV": 0.26, "0 to 0.3 eV": 0.24, "0 to 1.5 eV": 0.27}, "shares_at_the_fermi_level_percent": {"Sn 5p": 42, "Sr 4d": 24, "Sn 5s": 2, "Zn 3d": 2, "the rest": 30}, "states_at_the_fermi_level_per_eV_per_atom_of_its_element": {"Sr 4d": 0.3, "Zn 3d": 0.008, "Sn 5s": 0.021, "Sn 5p": 0.35}}, "structure": {"cell": {"a": 4.485, "c": 11.551}, "sites": [["Sr", "1a", 0, 0, 0], ["Sr", "1b", 0.5, 0.5, 0.4911], ["Zn", "1a", 0, 0, 0.3741], ["Zn", "2c", 0.5, 0, 0.2645], ["Zn", "2c", 0.5, 0, 0.7426], ["Sn", "1a", 0, 0, 0.6073], ["Sn", "1b", 0.5, 0.5, 0.1267], ["Sn", "1b", 0.5, 0.5, 0.876]], "relaxed_in": "r²SCAN", "starting_structure": "a guess, made by putting other elements into another crystal's structure, and relaxing or resizing it with learned potentials"}, "ground_state": {"method": "r²SCAN", "program": "our DFT code", "energy_above_hull_meV_per_atom": 41, "magnetic_order": "none"}, "notes_on_the_results": {"notes": ["Within 1.5 eV of the Fermi level the density of states, per eV and atom and averaged over about 0.1 eV, is highest (0.60) at −1.45 eV. It stays above half of that from −2.63 to −0.53 eV, which reaches beyond those 1.5 eV. Within 1.5 eV of the Fermi level it is lowest (0.18) at +0.45 eV.", "The remaining notes are on the crystal's structure and ground state.", "Another structure of this formula, one from Alexandria in space group Ibam, lies 21 meV per atom below the crystal."]}, "run_times": {"this_property": ["Our DFT code, r²SCAN single point with density of states, 2 runs (10 atoms, 192 k-points, 1,350-point k-mesh for the density of states): 25 to 33 s each on 16 vCPUs (AMD EPYC).", "Of these, the runs added for the analysis of the shells (methods run: r²SCAN) used 6.7 vCPU-minutes.", "Of these, the runs added for the analysis of the Fermi level (methods run: r²SCAN) used 8.8 vCPU-minutes.", "A calculation may also rest on runs that weren't added for it."]}}